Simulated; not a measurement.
{"formula": "BaPd5Ge2", "space_group": "Immm", "property": "orbital make-up of the electronic states", "method": {"name": "r²SCAN, with Löwdin's projections of the states", "program": "our DFT code", "known_error": "In our tests on 61 crystals, our DFT code and VASP agreed within 0.05 eV on a centre and 1 point on a share nine times in ten, but another choice of orbitals often changes a share by 10 to 60% of itself, and typically moves a centre by 0.1 eV, or by 0.3 for an early metal's d and 0.7 for a metal's p."}, "notes": ["Our DFT code projects the states on free atoms' orbitals, made orthogonal by Löwdin's method, and our own script averages over energy, so counts and shares are approximate.", "A shell's centre is the mean energy of the middle 80% of its filled states, over all its element's atoms, and its marks are the means around their 10% and 90% points. Its count includes its share of the bonds, so a formally empty shell has one too.", "Energies are from the Fermi level, and states are counted down to −12 eV, or −17 for Ba 5p, Ge 4s and Ge 4p. A shell may have gaps between its marks, so its centre is a mean and needn't be a level. Weight in a distant band can pull a mark far out, and the centre too.", "Densities of states are of both spins, and are converged to about 5%, except beside narrow peaks and in dips. Those at the Fermi level are averaged over about 0.1 eV, so beside a steep edge they take in its tail.", "The rest of the states lies in shells that aren't named, such as most elements' outer s, or in no orbital, as between the atoms. Most metals' empty p shells aren't projected on, so their neighbours' counts and shares take in part of that weight.", "The empty d shell of Ba is projected on for the shares, and not for the counts.", "The d shell of Ba is wide enough to take in part of the neighbours' states, so its weight at the Fermi level can be too high.", "These states are calculated without spin–orbit coupling, which would split Ba 5p."], "caution": "The crystal's structure or ground state is in some doubt; see the notes after the results.", "structure": {"cell": {"a": 4.041, "b": 7.21, "c": 10.24}, "sites": [["Ba", "2a", 0, 0, 0], ["Pd", "2d", 0.5, 0, 0.5], ["Pd", "8l", 0, 0.1907, 0.344], ["Ge", "4j", 0.5, 0, 0.2628]], "relaxed_in": "r²SCAN", "starting_structure": "a calculated one from the Alexandria database"}, "values": {"filled_shells": {"Ba 5p": {"electrons_per_atom": 5.9, "centre_eV": -13.49, "lower_mark_eV": -13.8, "upper_mark_eV": -12.3}, "Pd 4d": {"electrons_per_atom": 9.4, "centre_eV": -3.16, "lower_mark_eV": -4.9, "upper_mark_eV": -1.7}, "Ge 4s": {"electrons_per_atom": 1.5, "centre_eV": -9.13, "lower_mark_eV": -10.4, "upper_mark_eV": -2.3}, "Ge 4p": {"electrons_per_atom": 2.9, "centre_eV": -3.8, "lower_mark_eV": -5.7, "upper_mark_eV": -0.5}}, "states_at_the_fermi_level_per_eV_per_atom": 0.47, "mean_states_per_eV_per_atom_in_ranges_from_the_fermi_level": {"−1.5 to 0 eV": 0.42, "−0.3 to 0 eV": 0.44, "0 to 0.3 eV": 0.47, "0 to 1.5 eV": 0.47}, "shares_at_the_fermi_level_percent": {"Pd 4d": 37, "Ge 4p": 33, "Ba 5d": 15, "Ge 4s": 2, "the rest": 13}, "states_at_the_fermi_level_per_eV_per_atom_of_its_element": {"Ba 5d": 0.56, "Pd 4d": 0.27, "Ge 4s": 0.033, "Ge 4p": 0.63}}, "ground_state": {"method": "r²SCAN", "program": "our DFT code", "energy_above_hull_meV_per_atom": 21, "magnetic_order": "none"}, "notes_on_the_results": {"notes": ["Within 1.5 eV of the Fermi level the density of states, per eV and atom and averaged over about 0.1 eV, is highest (0.65) at −1.40 eV. Within 1.5 eV of the Fermi level it is lowest (0.27) at −0.65 eV.", "The remaining notes are on the crystal's structure and ground state.", "Another structure of this formula, one built by analogy with a form of BaAu₅Ge₂, in space group Pnma, lies 20 meV per atom below the crystal."]}, "run_times": {"this_property": ["Our DFT code, r²SCAN single point with density of states, 2 runs (8 atoms, 10×10×10 k-mesh, 19×19×19 k-mesh for the density of states): 52 to 61 s each on 16 vCPUs (AMD EPYC).", "Of these, the runs added for the analysis of the shells (methods run: r²SCAN) used 16 vCPU-minutes.", "Of these, the runs added for the analysis of the Fermi level (methods run: r²SCAN) used 14 vCPU-minutes.", "A calculation may also rest on runs that weren't added for it."]}}